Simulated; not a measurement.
{"formula": "LaPSe", "space_group": "Pnma", "property": "orbital make-up of the electronic states", "method": {"name": "r²SCAN+rVV10, with Löwdin's projections of the states", "program": "our DFT code", "known_error": "In our tests on 61 crystals, our DFT code and VASP agreed within 0.05 eV on a centre and 1 point on a share nine times in ten, but another choice of orbitals often changes a share by 10 to 60% of itself, and typically moves a centre by 0.1 eV, or by 0.3 for an early metal's d and 0.7 for a metal's p."}, "notes": ["Our DFT code projects the states on free atoms' orbitals, made orthogonal by Löwdin's method, and our own script averages over energy, so counts and shares are approximate.", "A shell's centre is the mean energy of the middle 80% of its filled states, over all its element's atoms, and its marks are the means around their 10% and 90% points. Its count includes its share of the bonds, so a formally empty shell has one too.", "Energies are from the valence-band top, and states are counted down to −12 eV, or −17 for La 5d, P 3p and Se 4p. A shell may have gaps between its marks, so its centre is a mean and needn't be a level. Weight in a distant band can pull a mark far out, and the centre too.", "The shares of the highest filled and the lowest empty state are means over any states that are degenerate with them. Those within 0.3 eV can differ, since a flatter band nearby can outweigh that state.", "The rest of the states lies in shells that aren't named, such as most elements' outer s, or in no orbital, as between the atoms. Most metals' empty p shells aren't projected on, so their neighbours' counts and shares take in part of that weight.", "The d shell of La is wide enough to take in part of the neighbours' states, so its weight in the filled states can be too high.", "The f shell of La is empty in the free atom, so its count is mixed in from other states, and its weight in the filled states depends much on the projection.", "r²SCAN puts the empty f levels of La too low, so their share of the lowest empty states can be too high.", "These states are calculated without spin–orbit coupling, which would split Se 4p."], "caution": "The crystal's structure or ground state is in some doubt; see the notes after the results.", "structure": {"cell": {"a": 5.864, "b": 5.751, "c": 17.632}, "sites": [["La", "4c", 0.0175, 0.25, 0.1306], ["La", "4c", 0.4815, 0.25, 0.8542], ["P", "8d", 0.1837, 0.0527, 0.5033], ["Se", "4c", 0.0157, 0.25, 0.3103], ["Se", "4c", 0.4857, 0.25, 0.6791]], "relaxed_in": "r²SCAN+rVV10", "starting_structure": "a calculated one from the Alexandria database"}, "values": {"filled_shells": {"La 5d": {"electrons_per_atom": 1.9, "centre_eV": null, "lower_mark_eV": null, "upper_mark_eV": -0.9}, "La 4f": {"electrons_per_atom": 0.2, "centre_eV": -1.65, "lower_mark_eV": -3.7, "upper_mark_eV": -0.4}, "P 3p": {"electrons_per_atom": 3.5, "centre_eV": null, "lower_mark_eV": null, "upper_mark_eV": -0.8}, "Se 4p": {"electrons_per_atom": 4.6, "centre_eV": -2.32, "lower_mark_eV": -3.7, "upper_mark_eV": -1.1}}, "shares_within_0.3_eV_of_the_valence_band_top_percent": {"P 3p": 53, "La 5d": 26, "Se 4p": 11, "La 4f": 7, "the rest": 3}, "shares_within_0.3_eV_of_the_conduction_band_bottom_percent": {"P 3p": 38, "La 5d": 37, "La 4f": 7, "Se 4p": 4, "the rest": 15}, "shares_of_the_highest_filled_state_percent": {"P 3p": 56, "La 5d": 32, "La 4f": 6, "Se 4p": 4, "the rest": 2}, "shares_of_the_lowest_empty_state_percent": {"La 5d": 87, "La 4f": 4, "P 3p": 1, "the rest": 8}}, "ground_state": {"method": "r²SCAN+rVV10", "program": "our DFT code", "energy_above_hull_meV_per_atom": 0, "magnetic_order": "none"}, "notes_on_the_results": {"notes": ["Part of La 5d lies far down, among the s bands, which pull its lower mark down to −11.1 eV, and can pull its centre too, which comes out at −3.31 eV, so neither is given as a value.", "Part of P 3p lies far down, among the s bands, which pull its lower mark down to −8.5 eV, and can pull its centre too, which comes out at −3.29 eV, so neither is given as a value.", "The remaining notes are on the crystal's structure and ground state.", "At its size, the gap in r²SCAN+rVV10 is typically 20 to 40% too narrow, by our tests, and can be under half the real one."]}, "run_times": {"this_property": ["Our DFT code, r²SCAN+rVV10 single point with density of states (24 atoms, 75 k-points, 400-point k-mesh for the density of states): 95 s on 16 vCPUs (AMD EPYC)."]}}